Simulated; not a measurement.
{"material": "amorphous PTaO₅ on monolayer WSe₂", "family": "amorphous insulators on monolayer channels", "design": {"channel": "WSe2", "host": "P", "guest": "Ta", "share": 0.5, "nitrogen": 0}, "what": "one periodic stack of amorphous PTaO₅ and monolayer WSe₂, with two interfaces", "formula": "Ta18W12H8O94P18Se24", "method": "A stack is periodic, with one perfect trigonal prismatic sheet of 12 formula units between the two faces of a film of the insulator. The film was melted and quenched alone by the learned potential PET-MAD, with every mass set to 25 u, and four hydrogens on each face, which extra anions balance (two H₂O in an oxide). Restraints kept it within 21 Å, the anions apart, and each hydrogen on an anion near its face. That potential, with D3's dispersion, laid the sheet on the film and set the stack's height. Then r²SCAN+rVV10 relaxed its atoms for up to about eight steps at Γ, and r²SCAN at one other k-point lined up the sheet and the film's middle by the potentials at their atoms. The insulator's edges are medians over 6 cells of the glass alone, which PET-MAD quenched and r²SCAN relaxed. They are from PBE0 with 1/ε∞ of exact exchange, in one snapshot of PET-MAD's zero-point and 300 K vibrations. The sheet is cut from the 2H crystal, as r²SCAN+rVV10 relaxes that. Its edges are the free sheet's in HSE06, each moved as spin–orbit coupling moves r²SCAN's. The code is our DFT code, but for the crystal, the spin–orbit shifts and the glass's ε∞, which are VASP's.", "check_against_measurements": {"summary": "This method failed its check, against 20 barriers for holes by photoemission on MoS₂ and WS₂ of one or more layers. A change of insulator was 1.31 eV off (root mean square), where 0.5 was allowed and predicting no change gives 1.28. The values were 1.0 eV off, and the worst, one each of TiO₂ and ZnO, 2.5 eV. Three changes of channel on silica were 0.95 eV off, against 0.57. Six conduction edges by internal photoemission were from 0.4 eV too low to 1.4 eV too high. These figures are from before hydrogen was tethered to the anions in the melt. The channel's gap, which the barrier for electrons subtracts, is unchecked, as are the density, the permittivity and the bonds.", "properties": {}}, "caveats": ["The barriers rest on the dipoles of the film's faces, which the potential and the assumed amount of hydrogen set, and the standard errors leave that out. The potential feels no long-range field, and nothing keeps a film unpolarised. So a stack's barriers are for the film's middle, between faces whose own can differ by 2 eV. An insulator that is grown on a sheet may meet it quite differently, and its screening of the sheet's gap isn't included.", "A stack has a gap if r²SCAN gives it over 0.3 eV at its one k-point. The others are averaged in, and the mean is unsound if they are the majority.", "By our own rule, a cell is partly crystallised if its cations' strongest Bragg peak is over half a perfect crystal's. Glassy ones have 0.15 to 0.4 of it, and some lie between.", "The hybrid's gaps of these glasses can miss those of real films by about 2 eV either way. Silica's is 9.9 eV against a measured 8.9 (Afanas'ev and Stesmans, 2000).", "The quick quench leaves defects in some films, such as molecules of water, or silicon with under four anions."], "this_stack": {"electron_barrier_ev": -0.242, "hole_barrier_ev": 4.884, "r2scan_gap_at_one_k_point_ev": 0.733}, "mean_of_all_stacks": {"electron_barrier_ev": 0.126, "hole_barrier_ev": 4.515, "percent_with_a_gap": 87.5}, "partly_crystallised": false, "strongest_bragg_peak_of_the_cations": 0.219, "closest_pair_across_without_hydrogen": {"atoms": "Se–O", "angstrom": 3.1}, "hydrogens_on_no_anion": 0, "quench_ps": 14.1, "structure_from_learned_potential": {"lattice_angstrom": [[11.424, 0.0, 0.0], [-5.712, 9.894, 0.0], [0.0, 0.0, 25.851]], "sites_fractional": [["W", 0.1593, 0.659, 0.0613], ["Se", 0.8254, 0.325, 0.9971], ["Se", 0.8261, 0.3253, 0.1257], ["W", 0.3268, 0.9924, 0.0622], ["Se", 0.9925, 0.6588, 0.9969], ["Se", 0.9924, 0.6586, 0.1256], ["W", 0.1588, 0.1589, 0.0613], ["Se", 0.8253, 0.8242, 0.9967], ["Se", 0.8261, 0.8264, 0.1258], ["W", 0.3258, 0.4935, 0.062], ["Se", 0.9925, 0.158, 0.9963], ["Se", 0.9905, 0.1564, 0.1242], ["W", 0.4924, 0.8267, 0.0621], ["Se", 0.1595, 0.4922, 0.9971], ["Se", 0.158, 0.4919, 0.1255], ["W", 0.4932, 0.3261, 0.0621], ["Se", 0.1601, 0.9919, 0.998], ["Se", 0.1585, 0.9922, 0.1257], ["W", 0.6596, 0.6593, 0.0621], ["Se", 0.3271, 0.3275, 0.998], ["Se", 0.3249, 0.3255, 0.1259], ["W", 0.8244, 0.9908, 0.0605], ["Se", 0.4934, 0.6609, 0.9985], ["Se", 0.4925, 0.6594, 0.1265], ["W", 0.6584, 0.1585, 0.0617], ["Se", 0.3261, 0.8263, 0.9974], ["Se", 0.3249, 0.825, 0.1263], ["W", 0.8254, 0.492, 0.0615], ["Se", 0.492, 0.159, 0.9975], ["Se", 0.4929, 0.1596, 0.1265], ["W", 0.9915, 0.8247, 0.0614], ["Se", 0.6589, 0.4926, 0.9974], ["Se", 0.6595, 0.4923, 0.1264], ["W", 0.9923, 0.3248, 0.0611], ["Se", 0.6577, 0.992, 0.9969], ["Se", 0.6601, 0.9929, 0.1259], ["Ta", 0.2747, 0.4528, 0.6885], ["O", 0.6538, 0.6304, 0.8168], ["O", 0.3028, 0.3209, 0.6451], ["P", 0.3424, 0.3247, 0.5876], ["O", 0.8411, 0.9878, 0.7083], ["Ta", 0.64, 0.3773, 0.5422], ["O", 0.0737, 0.703, 0.3923], ["O", 0.6006, 0.3256, 0.4047], ["O", 0.1515, 0.2745, 0.7313], ["O", 0.705, 0.8835, 0.5493], ["O", 0.7812, 0.7434, 0.7346], ["O", 0.6571, 0.5322, 0.5013], ["O", 0.497, 0.2139, 0.5126], ["P", 0.9392, 0.6307, 0.4233], ["Ta", 0.1457, 0.0078, 0.8509], ["O", 0.3726, 0.9312, 0.7359], ["O", 0.1362, 0.1436, 0.3727], ["O", 0.1807, 0.7103, 0.2969], ["O", 0.1179, 0.8639, 0.7969], ["O", 0.9276, 0.0454, 0.5764], ["O", 0.4979, 0.7109, 0.7882], ["Ta", 0.2988, 0.3051, 0.4103], ["O", 0.0429, 0.8919, 0.6208], ["Ta", 0.8029, 0.1178, 0.5573], ["O", 0.9167, 0.1396, 0.3737], ["Ta", 0.3159, 0.0816, 0.5107], ["Ta", 0.9812, 0.5123, 0.5456], ["P", 0.1587, 0.4674, 0.4523], ["P", 0.1497, 0.1463, 0.7456], ["O", 0.3589, 0.9676, 0.5573], ["P", 0.9821, 0.4536, 0.6742], ["P", 0.548, 0.5616, 0.4821], ["O", 0.3473, 0.7725, 0.4311], ["O", 0.2971, 0.1726, 0.7513], ["Ta", 0.6459, 0.1973, 0.6637], ["O", 0.3409, 0.9558, 0.2542], ["P", 0.8243, 0.8892, 0.5747], ["P", 0.7291, 0.3419, 0.4231], ["O", 0.768, 0.2379, 0.4027], ["O", 0.0508, 0.7166, 0.5653], ["O", 0.6874, 0.0969, 0.7222], ["O", 0.0136, 0.8976, 0.8908], ["O", 0.2777, 0.1704, 0.4554], ["O", 0.1685, 0.5733, 0.5631], ["O", 0.0514, 0.5604, 0.8272], ["Ta", 0.4288, 0.0208, 0.8003], ["O", 0.1579, 0.3342, 0.4381], ["O", 0.8138, 0.9297, 0.444], ["O", 0.2543, 0.7253, 0.792], ["O", 0.6511, 0.2664, 0.5992], ["P", 0.9967, 0.0776, 0.3498], ["O", 0.5394, 0.2562, 0.694], ["P", 0.4077, 0.9243, 0.4206], ["P", 0.2032, 0.6054, 0.8341], ["P", 0.1073, 0.2674, 0.2683], ["P", 0.7413, 0.6272, 0.7734], ["O", 0.676, 0.9088, 0.3697], ["O", 0.8145, 0.5, 0.5646], ["O", 0.8594, 0.7032, 0.4118], ["O", 0.4229, 0.496, 0.2876], ["O", 0.8683, 0.6302, 0.7958], ["O", 0.606, 0.6685, 0.3404], ["O", 0.3374, 0.9805, 0.4533], ["O", 0.158, 0.529, 0.3983], ["O", 0.0541, 0.2973, 0.2224], ["P", 0.7221, 0.0021, 0.6918], ["Ta", 0.9315, 0.8679, 0.6855], ["O", 0.4973, 0.0125, 0.6365], ["O", 0.0311, 0.4334, 0.4821], ["Ta", 0.7507, 0.7982, 0.3935], ["O", 0.282, 0.1798, 0.5678], ["O", 0.5083, 0.622, 0.5268], ["O", 0.2855, 0.3978, 0.556], ["O", 0.4318, 0.8023, 0.5778], ["P", 0.3944, 0.3427, 0.2864], ["Ta", 0.443, 0.5396, 0.8192], ["Ta", 0.4857, 0.3254, 0.7553], ["O", 0.887, 0.8105, 0.5457], ["O", 0.6049, 0.0414, 0.5502], ["O", 0.9896, 0.5279, 0.6258], ["O", 0.8567, 0.4824, 0.4005], ["O", 0.9667, 0.6206, 0.4797], ["O", 0.3177, 0.6326, 0.7122], ["O", 0.7741, 0.9619, 0.8824], ["O", 0.6084, 0.6683, 0.4398], ["O", 0.3639, 0.5634, 0.6291], ["O", 0.0015, 0.7606, 0.709], ["O", 0.6621, 0.4896, 0.7449], ["O", 0.3809, 0.4963, 0.3819], ["Ta", 0.2375, 0.7061, 0.364], ["Ta", 0.7518, 0.0587, 0.4176], ["O", 0.7961, 0.8254, 0.6297], ["O", 0.4989, 0.3935, 0.5829], ["O", 0.1265, 0.9436, 0.5273], ["O", 0.5353, 0.2087, 0.792], ["O", 0.2208, 0.1729, 0.8867], ["O", 0.0093, 0.1186, 0.2898], ["O", 0.8155, 0.1237, 0.4862], ["P", 0.4732, 0.9532, 0.581], ["O", 0.2856, 0.5586, 0.4823], ["O", 0.0881, 0.4059, 0.6715], ["O", 0.0865, 0.038, 0.7027], ["O", 0.4833, 0.3211, 0.2525], ["O", 0.2443, 0.268, 0.2612], ["O", 0.3782, 0.2931, 0.3426], ["Ta", 0.3424, 0.6016, 0.56], ["O", 0.2596, 0.6514, 0.8868], ["O", 0.9203, 0.9242, 0.35], ["O", 0.4086, 0.4568, 0.7375], ["O", 0.7476, 0.3524, 0.4831], ["Ta", 0.0513, 0.6929, 0.7714], ["O", 0.1393, 0.3662, 0.3156], ["O", 0.5591, 0.0043, 0.4307], ["O", 0.4303, 0.5695, 0.8885], ["O", 0.4559, 0.3782, 0.8222], ["P", 0.0334, 0.8368, 0.5657], ["O", 0.7476, 0.0711, 0.6369], ["O", 0.2499, 0.5059, 0.8126], ["O", 0.8991, 0.3045, 0.5649], ["O", 0.3164, 0.0014, 0.8563], ["O", 0.021, 0.5451, 0.722], ["O", 0.3852, 0.6766, 0.3309], ["O", 0.0745, 0.0821, 0.796], ["O", 0.8353, 0.3354, 0.6816], ["O", 0.5241, 0.9354, 0.8099], ["O", 0.5876, 0.8628, 0.6949], ["Ta", 0.4358, 0.797, 0.7442], ["O", 0.3606, 0.9128, 0.3628], ["P", 0.4526, 0.5909, 0.3374], ["O", 0.4318, 0.4245, 0.4635], ["H", 0.3657, 0.0375, 0.2353], ["H", 0.3736, 0.9852, 0.289], ["H", 0.2199, 0.7807, 0.2703], ["H", 0.0657, 0.3798, 0.3261], ["H", 0.8259, 0.9177, 0.8762], ["H", 0.2793, 0.2445, 0.9095], ["H", 0.7091, 0.9346, 0.8548], ["H", 0.3677, 0.6072, 0.8961]]}, "structure_after_r2scan": {"lattice_angstrom": [[11.424, 0.0, 0.0], [-5.712, 9.894, 0.0], [0.0, 0.0, 25.851]], "sites_fractional": [["W", 0.2001, 0.6685, 0.0655], ["Se", 0.8669, 0.3351, 0.0011], ["Se", 0.8678, 0.3357, 0.1304], ["W", 0.3673, 0.0021, 0.0658], ["Se", 0.0335, 0.6685, 0.0007], ["Se", 0.0341, 0.6692, 0.1303], ["W", 0.2003, 0.1685, 0.0649], ["Se", 0.8667, 0.8346, 0.0009], ["Se", 0.8674, 0.8355, 0.1302], ["W", 0.367, 0.5029, 0.0653], ["Se", 0.0328, 0.1681, 0.0003], ["Se", 0.0336, 0.1671, 0.1293], ["W", 0.5338, 0.836, 0.0661], ["Se", 0.1997, 0.5018, 0.0009], ["Se", 0.2003, 0.5018, 0.1301], ["W", 0.5342, 0.3354, 0.0656], ["Se", 0.2013, 0.0015, 0.0009], ["Se", 0.1998, 0.0026, 0.1299], ["W", 0.7006, 0.6685, 0.066], ["Se", 0.3683, 0.337, 0.0008], ["Se", 0.3667, 0.3355, 0.1294], ["W", 0.8663, 0.0012, 0.0652], ["Se", 0.535, 0.6707, 0.0016], ["Se", 0.5334, 0.6684, 0.1305], ["W", 0.7005, 0.1687, 0.066], ["Se", 0.3673, 0.8355, 0.0011], ["Se", 0.3662, 0.8345, 0.1304], ["W", 0.8673, 0.5021, 0.0657], ["Se", 0.5342, 0.1685, 0.0013], ["Se", 0.5339, 0.1691, 0.1307], ["W", 0.0336, 0.8351, 0.0653], ["Se", 0.701, 0.5023, 0.0011], ["Se", 0.7003, 0.5015, 0.1305], ["W", 0.0337, 0.3349, 0.0656], ["Se", 0.6992, 0.0021, 0.0011], ["Se", 0.701, 0.0023, 0.1306], ["Ta", 0.2679, 0.4499, 0.6882], ["O", 0.6514, 0.6389, 0.8168], ["O", 0.2878, 0.3162, 0.6423], ["P", 0.3293, 0.3225, 0.5852], ["O", 0.8303, 0.9868, 0.7063], ["Ta", 0.6282, 0.3734, 0.5409], ["O", 0.0598, 0.695, 0.3892], ["O", 0.5865, 0.3235, 0.4037], ["O", 0.1511, 0.2735, 0.7323], ["O", 0.693, 0.8797, 0.5476], ["O", 0.7717, 0.7406, 0.7323], ["O", 0.6445, 0.5272, 0.4997], ["O", 0.4868, 0.2087, 0.5118], ["P", 0.9268, 0.6252, 0.4208], ["Ta", 0.1357, 0.0159, 0.8546], ["O", 0.3464, 0.9147, 0.7253], ["O", 0.1176, 0.1282, 0.3771], ["O", 0.1832, 0.7272, 0.2956], ["O", 0.1501, 0.8819, 0.7914], ["O", 0.9166, 0.0424, 0.5738], ["O", 0.4896, 0.7165, 0.787], ["Ta", 0.2853, 0.2996, 0.4077], ["O", 0.0306, 0.8879, 0.6194], ["Ta", 0.7919, 0.1154, 0.5554], ["O", 0.9032, 0.1332, 0.3719], ["Ta", 0.3045, 0.0785, 0.5093], ["Ta", 0.9701, 0.508, 0.5436], ["P", 0.1489, 0.4651, 0.4507], ["P", 0.1447, 0.1421, 0.7453], ["O", 0.3483, 0.9667, 0.5573], ["P", 0.9735, 0.4535, 0.6738], ["P", 0.5343, 0.5556, 0.4807], ["O", 0.3349, 0.7668, 0.4296], ["O", 0.2899, 0.1628, 0.7517], ["Ta", 0.6371, 0.2002, 0.6634], ["O", 0.3152, 0.9674, 0.2563], ["P", 0.8127, 0.8862, 0.5729], ["P", 0.7149, 0.3377, 0.4216], ["O", 0.7501, 0.2313, 0.4011], ["O", 0.0382, 0.7127, 0.5635], ["O", 0.6749, 0.0936, 0.7198], ["O", 0.0082, 0.8804, 0.8878], ["O", 0.2724, 0.1681, 0.4534], ["O", 0.1585, 0.5731, 0.5607], ["O", 0.0409, 0.5582, 0.8247], ["Ta", 0.3739, 0.0092, 0.7926], ["O", 0.1469, 0.3311, 0.4368], ["O", 0.798, 0.9236, 0.4428], ["O", 0.2407, 0.7145, 0.7875], ["O", 0.6434, 0.2654, 0.5977], ["P", 0.9842, 0.0698, 0.3495], ["O", 0.5365, 0.267, 0.6915], ["P", 0.3968, 0.9195, 0.4203], ["P", 0.1914, 0.5999, 0.8317], ["P", 0.0958, 0.2664, 0.2707], ["P", 0.7394, 0.6326, 0.7745], ["O", 0.6616, 0.9047, 0.369], ["O", 0.804, 0.4972, 0.5628], ["O", 0.8461, 0.6968, 0.4095], ["O", 0.4121, 0.4911, 0.286], ["O", 0.8748, 0.6538, 0.7972], ["O", 0.594, 0.6673, 0.3382], ["O", 0.3231, 0.9717, 0.4532], ["O", 0.1475, 0.5244, 0.3964], ["O", 0.0289, 0.3036, 0.2321], ["P", 0.71, 0.9992, 0.6892], ["Ta", 0.9207, 0.8693, 0.6842], ["O", 0.4906, 0.014, 0.6353], ["O", 0.0203, 0.4307, 0.4802], ["Ta", 0.737, 0.7926, 0.3921], ["O", 0.2687, 0.178, 0.5647], ["O", 0.4976, 0.6192, 0.5254], ["O", 0.2733, 0.3966, 0.5537], ["O", 0.4222, 0.8022, 0.5769], ["P", 0.3781, 0.3358, 0.2828], ["Ta", 0.4402, 0.5523, 0.8215], ["Ta", 0.4821, 0.3302, 0.7567], ["O", 0.8751, 0.8067, 0.5442], ["O", 0.5949, 0.0402, 0.5487], ["O", 0.9803, 0.5231, 0.624], ["O", 0.8432, 0.4762, 0.3987], ["O", 0.9547, 0.6169, 0.4774], ["O", 0.3108, 0.6271, 0.7113], ["O", 0.7749, 0.928, 0.8851], ["O", 0.5952, 0.6612, 0.4379], ["O", 0.3523, 0.5605, 0.6273], ["O", 0.9976, 0.7691, 0.7097], ["O", 0.666, 0.4892, 0.7503], ["O", 0.3757, 0.4918, 0.3812], ["Ta", 0.2288, 0.7048, 0.3615], ["Ta", 0.7391, 0.0548, 0.4158], ["O", 0.7847, 0.8233, 0.6279], ["O", 0.4859, 0.3897, 0.5811], ["O", 0.1144, 0.9399, 0.526], ["O", 0.5099, 0.1944, 0.7873], ["O", 0.1886, 0.1759, 0.891], ["O", 0.0071, 0.1129, 0.2905], ["O", 0.8061, 0.1216, 0.4845], ["P", 0.4637, 0.953, 0.5803], ["O", 0.2754, 0.5568, 0.4807], ["O", 0.077, 0.4037, 0.6739], ["O", 0.0778, 0.039, 0.7008], ["O", 0.4713, 0.3143, 0.2519], ["O", 0.2316, 0.2704, 0.2555], ["O", 0.3526, 0.2821, 0.3391], ["Ta", 0.3327, 0.6007, 0.5589], ["O", 0.2498, 0.6531, 0.8838], ["O", 0.9033, 0.916, 0.3487], ["O", 0.407, 0.4521, 0.7321], ["O", 0.7351, 0.3486, 0.4815], ["Ta", 0.0502, 0.6995, 0.7694], ["O", 0.1405, 0.3535, 0.3223], ["O", 0.5469, 0.9981, 0.4329], ["O", 0.426, 0.59, 0.8881], ["O", 0.4503, 0.387, 0.8213], ["P", 0.0211, 0.8329, 0.5643], ["O", 0.7392, 0.0691, 0.6347], ["O", 0.2425, 0.5025, 0.8122], ["O", 0.8892, 0.3033, 0.5628], ["O", 0.3086, 0.0232, 0.8586], ["O", 0.0094, 0.5508, 0.7201], ["O", 0.3685, 0.6657, 0.3291], ["O", 0.0651, 0.0751, 0.7944], ["O", 0.8265, 0.3361, 0.6817], ["O", 0.4773, 0.9306, 0.804], ["O", 0.5772, 0.8599, 0.6922], ["Ta", 0.4228, 0.8007, 0.7412], ["O", 0.3552, 0.9118, 0.3625], ["P", 0.4408, 0.5842, 0.3353], ["O", 0.4172, 0.4187, 0.4632], ["H", 0.3374, 0.0113, 0.223], ["H", 0.3959, 0.0206, 0.2768], ["H", 0.2246, 0.8073, 0.2723], ["H", 0.0764, 0.3763, 0.3371], ["H", 0.8144, 0.8704, 0.887], ["H", 0.2132, 0.2108, 0.9259], ["H", 0.7157, 0.8984, 0.8554], ["H", 0.3561, 0.6252, 0.8941]]}, "definitions": "The barrier for holes is the channel's valence edge less the insulator's, and that for electrons is the insulator's conduction edge less the channel's. By our own rule, the glass's valence edge passes over one filled level for every 20 anions, which in oxides usually puts it 0.2 to 0.7 eV under the highest, and with nitrogen can put it further. Its conduction edge passes over up to as many empty levels that are spread over fewer than ten atoms.", "run_times": ["r²SCAN and HSE06 on the channel in our DFT code, 2 runs (3 to 12 atoms): 24 to 45 s each on 16 vCPUs (AMD EPYC, Intel Xeon).", "melt, quench and vibrations of the glass with PET-MAD, 6 runs (105 atoms): 805 to 1,474 s each on 4 vCPUs (AMD EPYC, Intel Xeon).", "r²SCAN relaxation of the glass in our DFT code, 6 runs (105 atoms): 225 to 546 s each on 16 vCPUs (AMD EPYC, Intel Xeon).", "levels of the glass in our DFT code, once with HSE06 and twice with dielectric-dependent PBE0, 6 runs (105 atoms): 241 to 330 s each on 16 vCPUs (AMD EPYC).", "melt and quench of the film with PET-MAD, 16 runs (138 atoms): 1,509 to 2,746 s each on 4 vCPUs (AMD EPYC).", "relaxation of the sheet on the film with PET-MAD and D3, 16 runs (174 atoms): 357 to 805 s each on 4 vCPUs (AMD EPYC, Intel Xeon).", "r²SCAN+rVV10 relaxation of the stack in our DFT code, 16 runs (174 atoms): 94 to 498 s each on 16 vCPUs (AMD EPYC, Intel Xeon)."]}